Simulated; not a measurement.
{"formula": "LiInSnCl6", "space_group": "P-31c", "property": "relaxed structure and formation energy", "method": {"name": "r²SCAN+rVV10", "program": "dft"}, "notes": ["A learned potential took the relaxation's first steps, and DFT finished it. No distortion of lower symmetry was looked for, except any that an order of spins or orbitals brings, so the crystal may be unstable against one.", "The values with spin–orbit coupling rest on a further run, with no atom moved. All the others leave it out.", "The hull is built from a list of measured and predicted phases of these elements, in the same method. Most of those were relaxed by a learned potential and then loosely by DFT, which in a few left the potential's cell as it was.", "Through its 6 Cl, Li shares edges with 3 In, and corners with 6 Sn. Through its 6 Cl, In shares edges with 3 Li, and corners with 6 Sn. Through its 6 Cl, Sn shares corners with 6 Li and 6 In.", "The formation energy is relative to bcc Li, fcc In, grey Sn and Cl₂ molecules.", "Our list of phases has no other structure of this formula, so none was compared.", "The gap of a halide in r²SCAN+rVV10 is typically 25 to 35% too narrow, by our tests."], "values": {"formation_energy_eV_per_atom": -1.504, "energy_above_hull_meV_per_atom": 23, "cohesive_energy_eV_per_atom": 3.24, "band_gap_eV": 2.69, "gap_is_direct": false, "least_direct_gap_eV": 2.81, "density_g_per_cm3": 3.37, "volume_Å3_per_atom": 24.8, "magnetic_order": "none", "formation_energy_with_spin_orbit_eV_per_atom": -1.5, "band_gap_with_spin_orbit_eV": 2.67, "least_direct_gap_with_spin_orbit_eV": 2.75, "dimensions_of_bonding": 3, "is_polar": false, "nearest_neighbours_Å": {"In–Cl": 2.53, "Li–Cl": 2.54, "Sn–Cl": 2.84}, "neighbours": {"Li": "6 Cl at 2.54 Å [LiCl₆ octahedron, angles 84 to 94°]", "In": "6 Cl at 2.53 Å [InCl₆ octahedron, angles 85 to 94°]", "Sn": "6 Cl at 2.84 Å [SnCl₆ octahedron]", "Cl": "1 In at 2.53 Å, 1 Li at 2.54 Å and 1 Sn at 2.84 Å"}, "shortest_distances_of_other_pairs_Å": {"Li–In": 3.75}, "lowest_mixture_of_other_formulas": [{"formula": "InCl3", "space_group": "C2/m", "share_of_atoms": 0.444, "formation_energy_eV_per_atom": -1.461, "structure_is_by_analogy": true}, {"formula": "SnCl2", "space_group": "Pnma", "share_of_atoms": 0.333, "formation_energy_eV_per_atom": -1.218, "structure_is_from": "the Materials Project"}, {"formula": "LiCl", "space_group": "Fm-3m", "share_of_atoms": 0.222, "formation_energy_eV_per_atom": -2.126, "structure_is_from": "the Materials Project"}], "energy_above_that_mixture_meV_per_atom": 23}, "structure": {"cell": {"a": 6.501, "c": 12.195}, "sites": [["Li", "2c", "1/3", "2/3", 0.25], ["In", "2d", "2/3", "1/3", 0.25], ["Sn", "2b", 0, 0, 0], ["Cl", "12i", 0.0014, 0.3601, 0.6323]], "relaxed_in": "r²SCAN+rVV10", "before_relaxation": {"source": "a calculated one from the Alexandria database", "space_group": "P-31c", "cell": {"a": 6.616, "c": 12.407}, "sites": [["Li", "2c", "1/3", "2/3", 0.25], ["In", "2d", "2/3", "1/3", 0.25], ["Sn", "2b", 0, 0, 0], ["Cl", "12i", 0.0037, 0.3588, 0.6335]]}}, "notes_on_the_results": {"notes": ["No moments survive from a start with parallel spins.", "The band gap is indirect, from a point near k = (0.33, 0.33, 0.35) to M. The least direct gap lies at a point near k = (0.35, 0.31, 0.37). Here k is in the reciprocal axes of the conventional cell."], "on_the_method": {"known_error": "On compounds with a large volume per atom in our tests, it missed measured formation enthalpies by 0.06 eV per atom and volumes by 1.7% on average. Its competing phases and elements may have used any of our builds. Put on one zero, their energies agreed within 0.13 meV per atom in nine of ten, but about one magnetic run in fifty ended in another state."}}, "run_times": {"relaxation_and_ground_state": ["The learned potential PET-MAD, first guess at the structure, which DFT may not use (18 atoms): 10 s on 4 vCPUs (AMD EPYC).", "r²SCAN+rVV10 single point, 2 runs (18 atoms): 15 s (18 k-points) and 24 s (32 k-points, spin-polarised) on 4 vCPUs (Intel Xeon).", "r²SCAN+rVV10 single point (18 atoms, 108 k-points): 4 s on 16 vCPUs (AMD EPYC).", "r²SCAN+rVV10 relaxation (18 atoms, 32 k-points, 6 steps): 11 s on 16 vCPUs (Intel Xeon).", "r²SCAN+rVV10 single point with band energies, 5 runs (18 atoms, 32 k-points): from 7 s (bands at 15 k-points) to 15 s (bands at 31 k-points) on 16 vCPUs (Intel Xeon), summing to 54 s.", "r²SCAN+rVV10+SOC single point with band energies (18 atoms, 18 k-points, bands at 10 k-points): 6 s on 16 vCPUs (AMD EPYC).", "Together these used 23 vCPU-minutes."]}}